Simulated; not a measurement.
{"fragment": "SiHCl3", "formula": "SiHCl3", "face": "Rh(211)", "about": "Part of a network of reactions for the thermal atomic layer deposition of Rh on itself. The slab was cut from the crystal at rev-vdW-DF2's lattice (a = 3.811 Å), and is 8.4 Å thick, with its lowest 50% of atoms held. It has (111) terraces three atoms wide, between (100) steps. In rev-vdW-DF2's tests of this slab with Cl, CO and an adatom, a finer k-mesh than the energies' moved an energy of adsorption by up to 0.02 eV (1.3%), a wider cell (where the site was the same) by 0.006 eV (0.4%), and more held layers by 0.03 eV (1.7%), where the percentages are of those energies' mean size. The clean slab has no moment in rev-vdW-DF2, but r²SCAN+rVV10 has a magnetic state that is 2 meV an atom lower, which isn't used.", "method": "Plane-wave PAW DFT. rev-vdW-DF2 made the structures and vibrations, from starts that learned potentials proposed, and r²SCAN+rVV10, optB88-vdW and RPBE are single points on those structures. optB88-vdW is close kin to rev-vdW-DF2, so their agreement shows little, and RPBE has no dispersion, so it binds large fragments too weakly. A star marks what is adsorbed. Each fragment is alone in its cell on a clean face, where a film that grows is crowded and rough. Energies are electronic, with no zero-point energy unless they say so. The slab is Rh72, with its lowest 36 atoms held, in a cell of 1.07 nm² by 27.5 Å, with a dipole correction. Its k-mesh is 2×2 shifted for structures and 3×3 for energies, which are extrapolated from a Gaussian smearing of 0.2 eV. Each energy had a search for lower electronic states. rev-vdW-DF2's also tested for a magnet, and the other methods have spin only where it found one. Free molecules and solids were relaxed in rev-vdW-DF2 too, in cells and meshes of their own, and each method has one cutoff for them and the slab. Atoms count as bonded within 1.22 times the sum of their covalent radii plus 0.1 Å, and hollows of different stacking aren't told apart. Wavenumbers are with the slab held still, so by the reduced mass the stretch of a bond to one of its atoms is too low, by up to about half where that atom is much the lighter.", "search": "The learned potential PET-MAD relaxed 112 starts, which were made by bringing the free molecule down onto the face, so a form that lies behind a barrier isn't among them. It then tried 64 changes to the lowest. Another learned potential relaxed 144 more starts. DFT relaxed 5 of the proposed structures.", "known_errors": ["Against 9 binding energies of H, O and small molecules on Ru, Rh and Ir, derived from measurements, the mean absolute error was 0.33 eV (29% of the mean size) in rev-vdW-DF2, 0.49 (43%) in r²SCAN+rVV10, 0.33 (29%) in optB88-vdW and 0.29 (25%) in RPBE. In rev-vdW-DF2, all of them were too strong. RPBE's error is mostly that of NH₃ and two alkanes, which it binds too weakly or not at all. In rev-vdW-DF2, 7 differences between them of over 0.2 eV (0.61 on average) were 25% off, and 100% had the right sign. So rev-vdW-DF2 missed our pass mark (0.2 eV and 25%, with differences under 50% off and 85% right in sign). Trends between faces are barely tested. No measured case had a halogen, a precursor or a large ligand, or was on Mo or a compound.", "A random 75 early fragments were searched again, about three times as hard and from another seed. In rev-vdW-DF2 that found a state over 0.1 eV lower (3% of a mean formation energy) in 6 of them, by at most 0.8 eV. The larger ones among them had had about 50 to 65 starts on PET-MAD, where later ones have 112."], "first_starts_that_became_something_else_on_PET-MAD": {"SiCl* + 2 Cl* + H*": 29, "SiCl2* + Cl* + H*": 21, "SiCl3* + H*": 14}, "adsorption_energy_eV": {"reaction": "SiHCl3(g) → SiHCl3*", "rev-vdW-DF2": -0.93, "r²SCAN+rVV10": -1.15, "optB88-vdW": -0.97, "RPBE": 0.13, "range": "1.28 eV, 161% of their mean size (0.22 eV without RPBE)", "signs": "differ, but only by RPBE's"}, "formation_energy_eV": {"reaction": "3 HCl(g) + SiH4(g) → SiHCl3* + 3 H2(g)", "rev-vdW-DF2": -3.35, "r²SCAN+rVV10": -3.69, "optB88-vdW": -3.46, "RPBE": -2.01, "range": "1.68 eV, 54% of their mean size (0.34 eV without RPBE)", "signs": "agree"}, "desorption": {"about": "Whole, by detailed balance with an ideal gas, assuming that every collision sticks with no barrier, on 15 sites a nm². It may react sooner. The adsorbate's atoms vibrate harmonically on a rigid slab, with imaginary modes and those under 50 cm⁻¹ raised to that, which understates the entropy of what is loosely bound.", "°C": [200, 300, 400], "rev-vdW-DF2_zero_point_change_on_adsorbing_eV": -0.01, "free_energy_of_adsorption_at_10_Pa_eV": {"rev-vdW-DF2": [0.27, 0.51, 0.75], "r²SCAN+rVV10": [0.05, 0.29, 0.53], "optB88-vdW": [0.23, 0.47, 0.71]}, "log10_rate_constant_per_s": {"rev-vdW-DF2": [6.7, 8.3, 9.4], "r²SCAN+rVV10": [4.4, 6.4, 7.7], "optB88-vdW": [6.3, 8.0, 9.1], "range": [2.3, 1.9, 1.7]}, "unbound_at_this_structure_or_too_weakly_bound_for_a_rate_in": ["RPBE"]}, "in_rev-vdW-DF2": {"bonded": "Cl to 1 Rh (×2)", "bonds_to_the_slab_Å": {"Cl1–Rh(s)": [2.5], "Cl5–Rh(s)": [2.5]}, "own_bonds_Å": {"Cl1–Si2": 2.09, "Si2–H3": 1.49, "Si2–Cl4": 2.05, "Si2–Cl5": 2.09}, "bader_charge_e": 0.02, "bader_charges_e": {"Cl1": -0.68, "Si2": 2.68, "H3": -0.58, "Cl4": -0.72, "Cl5": -0.68}, "work_function_eV": {"clean": 5.15, "with_it": 4.69}, "d_band_centre_of_the_bonded_atoms_when_clean_eV": -1.59, "largest_move_of_a_slab_atom_Å": 0.06, "wavenumbers_cm-1": "16 22 37 49 92 97 168 181 212 414 486 542 672 676 2026", "poses_and_their_eV_above_it_on_the_structures_mesh": [["Cl to 1 Rh (×2)", 0.0], ["Cl to 1 Rh (×2)", 0.11], ["Cl to 1 Rh", 0.23]], "structure_Å": "Cl1 0.00 0.00 2.43; Si2 2.09 -0.08 2.45; H3 2.69 0.66 1.30; Cl4 2.70 0.66 4.26; Cl5 2.60 -2.11 2.42; Rh(s) -0.17 -0.70 0.04; Rh(s) 1.94 -2.42 0.04"}, "doubts": ["Some of these results are doubtful; see the notes after them."], "notes_on_the_results": {"doubts": ["In DFT 1 of its 5 starts didn't stay whole, and the lowest of those became SiCl2* + Cl* + H*, so this minimum may be a high and short-lived one, whose energy is no guide to how strongly the face binds it."]}, "run_times": ["a search for a fragment's poses with the learned potential PET-MAD (77 atoms): 629 s on 16 vCPUs (Intel Xeon).", "relaxations with a learned potential, and not DFT (77 atoms): 32 s on one shared H100.", "rev-vdW-DF2 relaxation of a slab, 6 runs (72 to 77 atoms): 34 to 429 s each on 16 vCPUs (AMD EPYC, Intel Xeon).", "rev-vdW-DF2 single point on a slab, with a search for lower electronic states, 3 runs (72 to 77 atoms): 21 to 767 s each on 16 vCPUs (AMD EPYC).", "r²SCAN+rVV10 single point on a slab, with a search for lower electronic states, 2 runs (72 to 77 atoms): 139 to 218 s each on 16 vCPUs (AMD EPYC).", "optB88-vdW single point on a slab, with a search for lower electronic states, 2 runs (72 to 77 atoms): 38 to 90 s each on 16 vCPUs (AMD EPYC, Intel Xeon).", "RPBE single point on a slab, with a search for lower electronic states, 2 runs (72 to 77 atoms): 29 to 47 s each on 16 vCPUs (AMD EPYC).", "rev-vdW-DF2 force constants of an adsorbate by finite differences in the DFT code (77 atoms): 641 s on 16 vCPUs (AMD EPYC)."]}